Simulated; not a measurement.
{"formula": "CeTh4O10", "space_group": "R-3m", "property": "spin–orbit splittings at the band edges", "method": {"name": "r²SCAN with spin–orbit coupling", "program": "dft", "known_error": "In our tests on 11 semiconductors with no atom heavier than tellurium, r²SCAN's split-off energies were typically 5% under the measured ones (in Carrier and Wei, arXiv:cond-mat/0403409), while its gaps are usually too narrow, and its spin splittings have had only one test against measurement (Sakano et al., arXiv:1205.3005)."}, "notes": ["The bands, and so the gap, were made self-consistent with spin–orbit coupling, with no atom moved.", "The crystal has an inversion, which with time reversal keeps every level twofold, so no band's spins are split.", "Coordinates of k are in the reciprocal axes of the conventional cell.", "The remaining notes are on the crystal's structure and ground state.", "The gap in r²SCAN is typically 20 to 30% too narrow, by our tests.", "With spin–orbit coupling a gap in r²SCAN is usually too narrow, so it needn't be nearer the real one than the gap without."], "structure": {"cell": {"a": 3.943, "c": 48.167}, "sites": [["Ce", "3a", 0, 0, 0], ["Th", "6c", 0, 0, 0.2004], ["Th", "6c", 0, 0, 0.3988], ["O", "6c", 0, 0, 0.0486], ["O", "6c", 0, 0, 0.1499], ["O", "6c", 0, 0, 0.251], ["O", "6c", 0, 0, 0.349], ["O", "6c", 0, 0, 0.4494]], "relaxed_in": "r²SCAN", "starting_structure": "a calculated one from the Alexandria database"}, "values": {"r²SCAN_gap_without_the_coupling_eV": 2.21, "r²SCAN_gap_with_the_coupling_eV": 2.07, "valence_top_at": "near k = (0.27, 0, 0.5)", "conduction_bottom_at": "zone-boundary point k = (0, 0.5, 1)", "valence_spin_splitting_meV": 0, "valence_spin_splitting_coefficient_α_eV_Å": 0, "conduction_spin_splitting_meV": 0, "conduction_spin_splitting_coefficient_α_eV_Å": 0}, "ground_state": {"method": "r²SCAN", "program": "dft", "energy_above_hull_meV_per_atom": 5, "magnetic_order": "none"}, "notes_on_the_results": {"notes": ["Without the coupling, the conduction edge at the zone-boundary point k = (0.5, 0, 0.5) has three levels within 215 meV. With it, the second pair of levels there lies 196 meV higher than the first, and the third 306 meV higher. The closest fit to one threefold level has a split-off energy of 206 meV. That doesn't count as a value, since they may be unrelated f levels of Ce or Th.", "Without the coupling, the valence edge isn't a threefold level that lies clear of the other bands, so it gets no split-off energy."]}, "run_times": {"this_property": ["r²SCAN+SOC single point with band energies (15 atoms, 49 k-points, with a search for the band edges over many further k-points): 8 s on 16 vCPUs (AMD EPYC)."]}}